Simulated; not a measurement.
{"property": "formation energy and charge levels of a defect in a 2D semiconductor or insulator", "host": "monolayer WSe₂ (2H)", "formula": "WSe2", "defect": "Te on a site of Se beside a vacancy on a site of Se across the layer", "symbol": "Te_Se–v_Se(across)", "series": ["Atoms on a site of Se, beside a vacancy on a site of Se across the layer, in monolayer WSe₂, with what is put in changing", "Monolayers with Te on the site of an anion beside a vacancy on the site of an anion across the layer, with the host changing"], "method": "Plane-wave PAW DFT in our DFT code, on a free-standing monolayer that repeats only in its plane, with no symmetry and no vibrations. r²SCAN+rVV10 made 67 rough relaxations in a cell of 48 sites at one k-point, from different sites, remade bonds, random moves and net spins, and from the lowest neutral shapes among 120 relaxations in the learned potential PET-MAD and in another. r²SCAN+rVV10 relaxed the lowest few at each charge in the main cell of 108 sites at Γ, and HSE06, which has no dispersion here, relaxed the lowest few of those, and each charge's shape at the next. r²SCAN+rVV10 also tried HSE06's lowest. rev-vdW-DF2 relaxed only r²SCAN+rVV10's lowest, or failing that HSE06's. Each of these three functionals has its own lattice, which is held. Forces were brought under 0.025 eV/Å. The charges from −2 to +2 were tried. The screened hybrid is a single point on HSE06's structure. It is r²SCAN with a share of exact exchange that follows the sheet's calculated screening, from 6% at short range to 100% at long range. Spin–orbit coupling is only in the values that name it, which are single points with any moment along the normal. Each listed charge's lowest state in the main cell was tested by our DFT code's search for lower electronic states. A charged cell is corrected to a lone defect by our own form of the dielectric-slab correction (after Komsa and others, Phys. Rev. X 4, 031044), with r²SCAN+rVV10's static polarisabilities and the far atoms' potentials.", "lab_check_and_known_error": "This kind missed its lab check for levels, sites and ionisation energies, and passed it for the type of doping. The levels were measured by tunnelling in Mo and W dichalcogenides on substrates, while these sheets are free, and are themselves uncertain by 0.1 to 0.35 eV. With spin–orbit shifts added, HSE06's one-electron levels missed 21 measured depths by 0.30 eV on average (14% of the gap, against a mark of 10%), mostly by being shallower, and ordered 87% of clearly different pairs rightly. Its charge transition levels missed 12 by 0.29 eV (15%), the screened hybrid's by 0.27 (14%), and both ordered only 55% rightly. HSE06 had the measured type of doping in 24 of 26 cases, and the site, shape or spin in 10 of 14, some of them measured on thicker crystals, and two hosts' ionisation energies missed by 3% on average. Before doubtful measurements were set aside those were 25 of 29, 10 of 15 and, for three hosts, 6%. No formation energy was checked against a measurement. In r²SCAN+rVV10, and mostly in Mo and W dichalcogenides, a cell about twice as large moved formation energies and levels by 0.02 eV on average (under 1% of the mean energy or gap), though a shallow carrier's can move by 0.2. In that functional VASP repeated 49 formation energies to 0.02 eV on average (0.7% of their mean size), and 99 levels to under 0.01 eV (0.3% of the gap). In 59 cases from across this kind, a search with three times the starts found an HSE06 state that was over 0.1 eV lower (4% of a typical gap) at 10 of 195 charges, by up to 0.85 eV, though at none in a Mo or W dichalcogenide.", "definitions": "A defect counts as named while its guests stay near their sites and no other atom leaves its own by most of a bond. Other defects of the same atoms, such as swaps, weren't searched in full. Charge transition levels are thermodynamic, between the lowest shapes and spins found at each charge, and include the weakly screened energy of charging a sheet in vacuum. Of the band gaps, only the screened hybrid's and G₀W₀'s have that energy too, so a level just beyond another method's edge (a negative depth) can be inside a free sheet's gap. The screened hybrid's depths can be a few tenths of an eV too large, as its gap is mostly wider than G₀W₀'s and lacks spin–orbit coupling. A substrate or a dielectric would narrow the gap, and make donors and acceptors shallower. A carrier spreads over the cell if its mean weight on the outer half of the atoms is over 60% of that on all. A charge that is only such a carrier isn't counted, and a method that doesn't hold a charge has no value for its levels. A defect that is positive at mid-gap acts as a donor, and one that is negative as an acceptor, while a neutral one may still be a deep trap. There two charges are given where a level lies within 0.1 eV, and a neutral defect's spread carrier counts as given up. The screening length is 2π times the in-plane polarisability. One-electron levels are Kohn–Sham eigenvalues above that method's valence band, aligned by the far atoms with no charge correction. They're among the ten bands on either side of the last filled one, less those that spread over the cell. Without spin or spin–orbit coupling each holds two electrons. HSE06's solid reservoirs have r²SCAN+rVV10's cells, which are scaled to its own minimum unless they hold layers, chains or molecules. In a limit that is rich in one of the host's elements, the monolayer sets the other's, and no further compound is considered. A method in which the monolayer is unstable against its elements has no such limits. Heights count from the bent sheet, and nearest atoms are in Å from the defect's middle, with z along the normal. Moments are Hirshfeld's. A small v is a vacancy.", "notes": ["At the charge +2, r²SCAN+rVV10 didn't hold a further hole at the defect.", "At the charge +1, HSE06 didn't hold a further hole at the defect.", "In r²SCAN+rVV10 the level to the charge -2 lies well inside the conduction band, and isn't listed."], "host_values": {"lattice_constants_Å": {"HSE06": [3.287], "r²SCAN+rVV10": [3.299], "rev-vdW-DF2": [3.304]}, "bonds_in_HSE06_Å": {"W–Se": [2.52]}, "band_gap_eV": {"HSE06": 2.08, "screened hybrid": 2.58, "r²SCAN+rVV10": 1.7, "rev-vdW-DF2": 1.6, "r²SCAN+rVV10 with spin–orbit coupling": 1.41, "G₀W₀ from r²SCAN, on HSE06's structure": 2.35}, "valence_band_from_the_vacuum_eV": {"HSE06": -5.47, "screened hybrid": -5.77, "r²SCAN+rVV10": -5.34, "rev-vdW-DF2": -5.31, "r²SCAN+rVV10 with spin–orbit coupling": -5.09}, "static_screening_length_in_r²SCAN+rVV10_Å": 44.1, "formation_energy_eV_per_formula_unit": {"HSE06": -1.94, "r²SCAN+rVV10": -1.62, "rev-vdW-DF2": -1.48}}, "formation_energy_when_neutral_eV": {"from solid Te (P3_121) and solid Se (P3_121)": {"HSE06": 3.84, "r²SCAN+rVV10": 3.86, "rev-vdW-DF2": 3.57}, "on the two limits": "They are lower bounds, since a guest's own compounds with the host's elements may form first, which can raise them by several eV.", "W-rich, with Te from solid Te (P3_121)": {"HSE06": 1.9, "r²SCAN+rVV10": 2.23, "rev-vdW-DF2": 2.09}, "Se-rich, with Te from solid Te (P3_121)": {"HSE06": 3.84, "r²SCAN+rVV10": 3.86, "rev-vdW-DF2": 3.57}}, "energy_to_part_it_into_its_two_neutral_defects_eV": {"HSE06": -0.08, "r²SCAN+rVV10": -0.08, "rev-vdW-DF2": -0.07}, "charge_with_the_Fermi_level_at_mid_gap": {"HSE06": "0", "screened hybrid": "0", "r²SCAN+rVV10": "0", "rev-vdW-DF2": "0"}, "charges_stable_within_the_gap": {"HSE06": [0, -1], "screened hybrid": [0, -1]}, "charge_transition_levels": [{"transition": "(0/-1)", "from_the_vacuum_eV": {"HSE06": -3.77, "screened hybrid": -3.81, "r²SCAN+rVV10": -3.82, "rev-vdW-DF2": -3.82, "r²SCAN+rVV10 with spin–orbit coupling": -3.81}, "above_the_valence_band_eV": {"HSE06": 1.7, "screened hybrid": 1.96, "r²SCAN+rVV10": 1.53, "rev-vdW-DF2": 1.49, "r²SCAN+rVV10 with spin–orbit coupling": 1.28}, "below_the_conduction_band_eV": {"HSE06": 0.38, "screened hybrid": 0.62, "r²SCAN+rVV10": 0.18, "rev-vdW-DF2": 0.11, "r²SCAN+rVV10 with spin–orbit coupling": 0.13}}], "agreement_of_the_methods": "HSE06, r²SCAN+rVV10 and rev-vdW-DF2 agree on the sign of the formation energy from the elements, and span 0.29 eV, or 8% of the largest. HSE06, screened hybrid, r²SCAN+rVV10 and rev-vdW-DF2 agree on its charge at mid-gap. From the vacuum, the 4 functionals' (0/-1) levels span 0.05 eV, or 2% of HSE06's gap.", "states": [{"charge": 0, "method": "HSE06", "net_spin_μB": 0, "structure": "One Te lies 0.43 Å outwards from a site of Se, with 3 W at 2.68 Å. A site of Se is empty, and around it W–W is 3.09 Å, against 3.29 Å in the perfect sheet. The two sites are 3.32 Å apart, one above the other.", "Bader_charges_e": ["Te -0.26"], "one_electron_levels_in_the_gap_eV": {"HSE06": ["1.72 (×2): empty, 69% on W, 29% on Se"], "r²SCAN+rVV10 with spin–orbit coupling": ["0.99 (×2): empty", "1.18 (×2): empty"]}, "nearest_atoms": ["Te 0.00 0.00 2.19", "W 0.00 -1.79 0.19", "W -1.55 0.89 0.19", "W 1.55 0.89 0.19", "Se 1.58 2.73 -1.55", "Se -1.58 2.73 -1.55", "Se 1.58 -2.73 -1.55", "Se 3.16 0.00 -1.55", "Se -3.16 0.00 -1.55", "Se -1.58 -2.73 -1.55", "Se 1.67 2.85 1.76", "Se -3.30 0.03 1.76", "Se -1.63 -2.87 1.76", "Se -1.67 2.85 1.76", "Se 1.63 -2.88 1.76", "Se 3.31 0.03 1.76"]}, {"charge": -1, "method": "HSE06", "net_spin_μB": 1, "structure": "One Te lies 0.43 Å outwards from a site of Se, with 3 W at 2.69 Å. A site of Se is empty, and around it W–W is 3.06 (×2) and 3.26 Å, against 3.29 Å in the perfect sheet. The two sites are 3.32 Å apart, one above the other.", "largest_moments_μB": ["W 0.48", "W 0.48", "W -0.09", "W -0.08"], "Bader_charges_e": ["Te -0.32"], "one_electron_levels_in_the_gap_eV": {"HSE06": ["0.99: up, filled, 70% on W, 29% on Se", "2.05: down, empty, 66% on W, 33% on Se"], "r²SCAN+rVV10 with spin–orbit coupling": ["0.82: filled", "1.33: empty"]}, "charge_correction_eV": 0.75, "nearest_atoms": ["Te -0.01 -0.01 2.19", "W 1.51 0.87 0.17", "W 0.09 -1.83 0.22", "W -1.55 0.99 0.22", "Se 3.15 -0.01 -1.55", "Se 1.57 2.73 -1.55", "Se -1.53 -2.73 -1.52", "Se -3.13 0.04 -1.52", "Se -1.58 2.77 -1.55", "Se 1.61 -2.75 -1.55", "Se 3.30 0.03 1.74", "Se 1.67 2.84 1.74", "Se -1.63 -2.87 1.77", "Se -3.31 0.02 1.77", "Se -1.67 2.91 1.80", "Se 1.68 -2.90 1.80"]}], "run_times": ["r²SCAN+rVV10 single point in our DFT code (48 atoms): 18 s on 4 vCPUs (AMD EPYC).", "r²SCAN+rVV10 rough relaxations of the search, up to eight in turn, in our DFT code, 16 runs (47 atoms): 40 to 1,100 s each on 4 vCPUs (AMD EPYC 9755).", "relaxations with a learned potential, and not DFT (47 atoms): 3 s on one shared H100.", "relaxations with the learned potential PET-MAD, and not DFT (47 atoms): 60 s on 16 vCPUs (Intel Xeon).", "r²SCAN+rVV10 single point in our DFT code, 4 runs (107 to 108 atoms): 36 to 155 s each on 16 vCPUs (AMD EPYC, AMD EPYC 9755, Intel Xeon 6975P-C).", "r²SCAN+rVV10 relaxation in our DFT code, 6 runs (107 atoms): 99 to 236 s each on 16 vCPUs (AMD EPYC 9755, Intel Xeon 6975P-C).", "HSE06 single point in our DFT code (108 atoms): 14 s on one H200.", "HSE06 relaxation in our DFT code, 3 runs (107 atoms): 14 to 37 s each on one H100.", "HSE06 search for a lower electronic state in our DFT code, 2 runs (107 atoms): 51 to 59 s each on one H100.", "r²SCAN+rVV10 search for a lower electronic state in our DFT code, 2 runs (107 atoms): 458 to 588 s each on 16 vCPUs (Intel Xeon 6975P-C).", "screened hybrid single point in our DFT code (108 atoms): 24 s on one H100.", "screened hybrid single point with a search for a lower electronic state in our DFT code, 2 runs (107 atoms): 45 to 113 s each on one H100.", "rev-vdW-DF2 single point in our DFT code (108 atoms): 27 s on 16 vCPUs (AMD EPYC).", "rev-vdW-DF2 relaxation with a search for a lower electronic state in our DFT code, 2 runs (107 atoms): 86 to 442 s each on 16 vCPUs (AMD EPYC 9755, Intel Xeon 6975P-C).", "r²SCAN+rVV10 spin–orbit single point in our DFT code (108 atoms): 14 s on one H100.", "r²SCAN+rVV10 spin–orbit single point with a search for a lower electronic state in our DFT code, 2 runs (107 atoms): 21 to 50 s each on one H100."]}